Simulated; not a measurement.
{"property": "core-level binding energies and their shifts (XPS)", "surface": "hydroxylated wurtzite ZnO(10-10), with 3.0 terminal OH, 3.0 bridging OH and 3.0 H₂O per nm²", "species": "What this step leaves on the surface.", "step": "First ligand exchange, on hydroxylated wurtzite ZnO(10-10), with 3.0 terminal OH, 3.0 bridging OH and 3.0 H₂O per nm²: BCl₃ binds at O–H and loses Cl as HCl", "equation": "O–H* + BCl₃ → O–BCl₂* + HCl", "notation": "A star marks what is bound to the surface.", "molecules": ["BCl₃, boron trichloride", "HCl, hydrogen chloride"], "structure_from": "r²SCAN+rVV10 in our DFT code relaxed it, after a search with a learned potential. Nothing here shows that the step occurs, and the product may have lower forms.", "series": ["Core levels after a step on several surfaces: BCl₃ binds at X–H and loses Cl as HCl, changing the surface", "Core levels after a step on hydroxylated wurtzite ZnO(10-10), with 3.0 terminal OH, 3.0 bridging OH and 3.0 H₂O per nm²: MCl₃ binds at O–H and loses Cl as HCl, changing the central atom M"], "slab": "The slab was cut from the bulk crystal, with 4 bilayers, of which the lowest 2 are held. Water was partly split on it, at places that were sought with the learned potential PET-MAD and ranked in r²SCAN+rVV10. Its back has the same ending, which is held too. Here its cell has 80 O, 64 Zn, 31 H, B and 2 Cl in all, on 1.34 nm², which makes 0.75 of the added species per nm².", "definition": "A binding energy is the energy that takes one electron out of that atom's core shell, with the other electrons relaxed and the nuclei held, as in the main line of an X-ray photoelectron spectrum (XPS). It counts from the clean face's vacuum level, with the substrate's own lines held where they are on the clean face, as spectra are aligned in practice. A measured spectrum counts from the sample's Fermi level, and so lies several eV lower, so it's the distances between the lines here, the substrate's included, that compare with one. A shift is this line less the other, so that a positive one is a higher binding energy. Its initial-state part is the change in the depth of the shell's Kohn–Sham level without a hole, and its final-state part is the rest, which is negative where the hole is better screened. Satellites, multiplets and vibrations are left out.", "method": "Plane-wave PAW DFT in VASP 6.6.1, in r²SCAN, HSE06 and PBEsol, all on that one structure, with a cutoff of 450 eV, real-space projectors, Gaussian smearing of 0.05 eV, the Γ point, and the Coulomb kernel cut off across the vacuum. The PAW files are O, Zn, H, B and Cl_GW. Each energy is the difference of two self-consistent total energies, with and without the hole (ΔSCF). The hole is spherical and has no spin, and the rest of the core is frozen. The runs have no spin. The electron leaves the slab. Our own classical correction turns the thin slab, with a hole in every cell, into a thick solid with one hole. It treats the hole as a charge in a layered dielectric (after Komsa and Pasquarello, Phys. Rev. Lett. 110, 095505, 2013), whose permittivity is the slab's own answer to a field in r²SCAN. With a hole the bands' fillings are held, with few or no empty bands, so VASP's warnings of too few bands and of their order are expected. The energy is minimised until a step gains under 3 meV, or for at most 16 steps (twice, if those still gain over 30), in PBEsol from the ground state's orbitals, and then in each other functional from the last one's. That aims at the state which grows out of the ground state, though where the hole pulls an empty level down, electrons can drift into it. Charges are Bader's, from critic2, and count the hole's own. They're only a rough guide to a shift, since a hole makes its atom's basin swell, and the border between two atoms of one element moves easily. So a species' gain of Bader electrons overstates what the hole draws from the slab, most of all where its atom is bonded to the surface. A bond here is a distance within about 0.4 Å of the sum of two covalent radii.", "scale": "The calculation gives only differences, so each functional is made to match one measured line of each element, which no shift depends on: B 1s at 199.98 eV in BCl3 gas (as given by Beach, 1985); Cl 2p3/2 at 207.39 eV in HCl gas (as given by Beach, 1985); O 1s at 539.9 eV in H2O gas (as given by Ozaki et al., 2016); Zn 2p3/2 at 1021.8 eV from the Fermi level in zinc (as given by the X-Ray Data Booklet), with HSE06 made to match r²SCAN on ZnMe2 gas instead. ", "known_errors": "Our lab check was on OH, water and small molecules on oxides, half of them on TiO₂. r²SCAN missed 14 measured shifts between two lines of one element in one sample by 0.30 eV on average, or 11% of their mean size (HSE06 by 0.31 eV and PBEsol by 0.29 eV), and by 1.1 at most, and had the right sign in 14 of the 14 of 0.2 eV or more. It missed 4 distances between lines of unlike elements by 0.34 eV on average, or 0.16% (HSE06 by 0.26 eV and PBEsol by 0.53 eV), and by 0.5 at most. That met our own marks. It had no case like this one, with such a species on this sort of substrate, so these values' errors may be larger. The scale of Zn is set in a metallic crystal, and carries over to other materials less well. On such scales r²SCAN's binding energies of gases were off from measurements by -0.1 to +0.1 eV for Sn, -1.2 to -0.3 eV for Ti, -1.1 to -0.3 eV for Cr, +0.3 to +0.4 eV for Fe and +0.2 to +0.9 eV for Co (at most 0.3%), and no other element was tested. A distance between such a line and another element's has that error too, and shifts between like compounds should be surer. On the molecules by which we chose the PAW files, r²SCAN's shifts differed on average from those of all-electron PySCF, whose whole core relaxes, by 0.10 eV for B (3%; 5 molecules; 0.12 eV in the final-state part alone), 0.09 eV for Cl (3%; 7 molecules; 0.03 eV in the final-state part alone), 0.03 eV for O (2%; 8 molecules; 0.05 eV in the final-state part alone) and 0.14 eV for Zn (6%; 3 molecules; 0.29 eV in the final-state part alone). In tests on a few insulators and semiconductors, a line moved by 0.03 eV on average and 0.16 at most with the holes twice as far apart, at the same coverage (21 holes, in PBEsol); by 0.03 eV on average and 0.10 at most with a thicker slab (9 holes, in PBEsol); by 0.01 eV on average and 0.08 at most with a finer k-mesh (15 holes, in PBEsol); by 0.03 eV on average and 0.13 at most with a cutoff of 600 eV and exact projectors (9 holes, in r²SCAN). Between our thin slabs of one compound, the distance of the substrate's own lines from each other varies by up to about 0.4 eV (0.7 in SrTiO₃). No shift of a surface species from a free molecule was checked against measurements, and such a one also has the error of the face's vacuum level. The lines are for this coverage, and include the field of the species in the other cells. In three PBEsol tests outside metals, a quarter of the coverage moved a line by 0.14 to 0.37 eV, or 14 to 27% of the species' change to the vacuum level. A line also depends on its structure: bonds 0.02 Å shorter moved one molecule's Hf 4f by 0.22 eV.", "doubts_on_the_structure": ["Each line's atom is described by its bonds in the structure that was used."], "substrate": {"about": "Its own lines are of a hole on one atom near the clean slab's middle, which is only 6 Å under its outermost atoms, moved by their initial-state shifts to the mean of that element's atoms there.", "binding_energy_eV": {"Zn 2p3/2": {"r²SCAN": 1025.69, "HSE06": 1025.85, "PBEsol": 1025.55}, "O 1s": {"r²SCAN": 534.95, "HSE06": 534.95, "PBEsol": 535.05}}, "electronic_permittivity_in_the_slab's_middle_in_r²SCAN": 4.3, "change_of_the_vacuum_level_from_the_clean_face's_in_r²SCAN_eV": 0.36}, "lines": [{"line": "B 1s", "atom": "B1", "which_is": "B in BCl2, bonded to 2 Cl, and to 2 O of the surface", "atoms_like_it_with_itself": 1, "bond_lengths_ang": {"Cl": [1.9, 1.9], "surface O": [1.44, 1.48]}, "height_over_the_clean_face's_outermost_heavy_atom_ang": -0.1, "binding_energy_eV": {"r²SCAN": 197.64, "HSE06": 197.62, "PBEsol": 197.57}, "shifts": [{"from": "free BCl3's B bonded to 3 Cl", "eV": {"r²SCAN": -2.34, "HSE06": -2.36, "PBEsol": -2.41}, "initial-state_part_in_r²SCAN_eV": -1.09, "final-state_part_in_r²SCAN_eV": -1.25}], "in_r²SCAN": {"bader_charge_without_and_with_the_hole_e": [2.23, 1.33], "species'_gain_of_bader_electrons_with_the_hole": 0.8, "correction_for_the_hole's_images_already_included_eV": 2.78}}, {"line": "Cl 2p3/2", "atom": "Cl2", "which_is": "Cl in BCl2, bonded to B", "atoms_like_it_with_itself": 2, "bond_lengths_ang": {"B": [1.9]}, "hydrogen_bonds": ["accepted from O, 2.40 Å from the H"], "height_over_the_clean_face's_outermost_heavy_atom_ang": 0.9, "binding_energy_eV": {"r²SCAN": 203.7, "HSE06": 203.75, "PBEsol": 203.66}, "shifts": [{"from": "free BCl3's Cl bonded to B", "eV": {"r²SCAN": -3.18, "HSE06": -3.14, "PBEsol": -3.21}, "initial-state_part_in_r²SCAN_eV": -1.73, "final-state_part_in_r²SCAN_eV": -1.45}], "in_r²SCAN": {"bader_charge_without_and_with_the_hole_e": [-0.73, 0.02], "species'_gain_of_bader_electrons_with_the_hole": 0.2, "range_of_the_like_atoms'_initial-state_shifts_from_this_one_eV": [0.0, 0.07], "correction_for_the_hole's_images_already_included_eV": 2.86}}, {"line": "O 1s", "atom": "O3", "which_is": "surface O bonded to H and Zn, and to B of the species", "atoms_like_it_with_itself": 1, "bond_lengths_ang": {"H": [0.97], "Zn": [2.06], "species B": [1.48]}, "hydrogen_bonds": ["donated to O, 2.24 Å from the H"], "height_over_the_clean_face's_outermost_heavy_atom_ang": 0.0, "binding_energy_eV": {"r²SCAN": 537.84, "HSE06": 537.9, "PBEsol": 537.72}, "shifts": [{"from": "the substrate's own line", "eV": {"r²SCAN": 2.88, "HSE06": 2.95, "PBEsol": 2.67}, "initial-state_part_in_r²SCAN_eV": 1.26, "final-state_part_in_r²SCAN_eV": 1.62}], "in_r²SCAN": {"bader_charge_without_and_with_the_hole_e": [-1.43, -0.87], "correction_for_the_hole's_images_already_included_eV": 2.75}}, {"line": "O 1s", "atom": "O4", "which_is": "surface O bonded to 3 Zn, and to B of the species", "atoms_like_it_with_itself": 1, "bond_lengths_ang": {"Zn": [2.05, 2.06, 2.08], "species B": [1.44]}, "height_over_the_clean_face's_outermost_heavy_atom_ang": -1.5, "binding_energy_eV": {"r²SCAN": 536.25, "HSE06": 536.29, "PBEsol": 536.27}, "shifts": [{"from": "the substrate's own line", "eV": {"r²SCAN": 1.29, "HSE06": 1.34, "PBEsol": 1.22}, "initial-state_part_in_r²SCAN_eV": 0.74, "final-state_part_in_r²SCAN_eV": 0.55}], "in_r²SCAN": {"bader_charge_without_and_with_the_hole_e": [-1.45, -0.89], "correction_for_the_hole's_images_already_included_eV": 2.64}}], "agreement_of_the_functionals": {"shifts_whose_sign_they_agree_on": 4, "shifts_whose_sign_they_disagree_on": 0, "their_mean_span": "0.13 eV, or 6% of the shifts' mean size"}, "clean_face's_top_atoms'_binding_energies_in_r²SCAN_eV": ["O bonded to H and Zn, 0.0 Å deep: 536.17", "O bonded to 2 H and Zn, 0.0 Å deep: 537.30", "O bonded to H and 3 Zn, 1.6 Å deep: 536.60", "O bonded to 3 Zn, 1.6 Å deep: 534.72", "O bonded to 4 Zn, 2.6 Å deep: 534.95"], "structure": {"about": "In Å, with z along the outward normal. The atoms with lines are numbered, and the rest of the species and the slab's nearest atoms follow.", "cell_ang": [[12.903, 0.0, 0.0], [0.0, 10.392, 0.0], [0.0, 0.0, 25.0]], "atoms": ["B1 0.00 0.00 0.00", "Cl2 1.55 -0.39 1.02", "O3 -0.28 1.45 0.07", "O4 0.14 -0.44 -1.37", "Cl -1.38 -0.97 0.87", "H -1.11 1.62 0.54", "Zn 1.81 0.18 -2.39", "Zn 0.14 -2.50 -1.40", "Zn 0.09 2.70 -1.53", "Zn -1.53 0.18 -2.44", "H 2.94 1.54 0.70", "H 3.56 0.70 -0.45", "H -3.19 0.74 -0.38", "H -0.02 -3.43 0.86", "O -1.50 2.16 -2.49", "O -3.29 1.65 0.04", "O 3.63 1.61 0.03", "O -3.13 -0.42 -1.58", "O 3.43 -0.42 -1.54", "O -1.47 -3.01 -2.40", "Zn -3.10 -2.33 -1.46", "O 1.74 -3.00 -2.47", "O 1.73 2.16 -2.40", "H 2.16 -3.53 0.30", "O 1.74 -0.40 -4.26", "O -1.45 -0.43 -4.30", "O -3.40 -3.57 0.10", "O 0.49 -3.68 0.08", "Zn -3.13 2.84 -1.59"]}, "run_times": ["the ground state of a slab in VASP, in PBEsol and then r²SCAN and then HSE06, with its answer to a field (178 atoms): 5,547 s on 16 vCPUs (Intel Xeon).", "a core hole of a slab in VASP, in PBEsol and then r²SCAN and then HSE06, 4 runs (178 atoms): 2,703 to 4,463 s each on 16 vCPUs (AMD EPYC)."]}